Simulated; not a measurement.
{"formula": "Ca3MgIn2", "space_group": "P4/mmm", "property": "Bader charges", "method": {"name": "r²SCAN, with Bader's analysis of the density", "program": "our DFT code", "known_error": "In our tests on over 100 crystals, our DFT code's and VASP's mean charges of an element differed by 0.01 e in the median, and by about 0.3 e at most, in perchlorates, where our DFT code's match a calculation with all the electrons."}, "notes": ["Sites are numbered by element in the order of the structure's list, and are given only where an element's atoms differ by 0.05 e or more.", "A Bader charge is not an oxidation state: in a salt it's usually smaller, and in an alloy it also counts how the atoms share the space.", "Our own script averages the atoms' charges, and gives any maximum of the density on a bond between two like atoms of a non-metal or metalloid to those atoms.", "Electrons between the atoms, as in an electride, count as an atom's unless the density has a maximum there."], "caution": "The crystal's structure or ground state is in some doubt; see the notes after the results.", "structure": {"cell": {"a": 3.861, "c": 11.743}, "sites": [["Ca", "1a", 0, 0, 0], ["Ca", "2g", 0, 0, 0.323], ["Mg", "1d", 0.5, 0.5, 0.5], ["In", "2h", 0.5, 0.5, 0.1654]], "relaxed_in": "r²SCAN", "starting_structure": "a calculated one from the Alexandria database"}, "values": {"mean_charges_e": {"Ca": 1.28, "Mg": -0.88, "In": -1.48}, "charges_of_unlike_sites_e": {"Ca1": 1.31, "Ca2": 1.26}, "mean_basin_volumes_Å3": {"Ca": 16.4, "Mg": 39.2, "In": 43.3}}, "ground_state": {"method": "r²SCAN", "program": "our DFT code", "energy_above_hull_meV_per_atom": 25, "magnetic_order": "none"}, "notes_on_the_results": {"notes": ["The remaining notes are on the crystal's structure and ground state.", "Another structure of this formula, one from Alexandria in space group Cmmm, lies 11 meV per atom below the crystal."]}, "run_times": {"this_property": ["Our DFT code, r²SCAN single point with Bader charges (6 atoms, 486 k-points): 15 s on 4 vCPUs (AMD EPYC)."]}}